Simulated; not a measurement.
{"formula": "GdRh5", "space_group": "P6/mmm", "property": "electric field gradients and quadrupole couplings", "method": {"name": "r²SCAN", "program": "dft", "known_error": "In our tests on 74 crystals, none a known magnet or with a U, 83 quadrupole couplings lay typically 10% from the measured ones, but small ones can be far off, and in four salts with nearly degenerate d orbitals Fe's Mössbauer splittings were mostly 1.6 to 3 times too large."}, "notes": ["The gradients are for atoms at rest. Vzz is the tensor's principal value of largest size. A coupling is the size of eQVzz/h, for the isotope's tabulated quadrupole moment Q (Stone, IAEA, INDC(NDS)-0833, 2021). A site's number counts its element's sites in the structure's order.", "Spin–orbit coupling is left out, which can move the gradients at and beside Gd. In our tests it moved some heavy elements' by next to nothing, and Bi's in Bi₂Se₃ by over half.", "The gradient at Gd is less sure than the known error says: in our tests on three metals, Gd's was 0.4 to 1.6 times the measured one.", "The gradients are those of the magnetic state, whose order, uneven filling of the orbitals or slight distortion can give a site a gradient or an asymmetry that the structure's symmetry forbids. Where it makes a site's atoms differ, the largest is given. An NQR line leaves out the hyperfine field of that order, which would split it.", "The remaining notes are on the crystal's structure and ground state.", "r²SCAN can choose the wrong magnetic order in a metal."], "caution": "Some of these results are doubtful; see the notes after them.", "values": {"sites": {"Gd": {"Vzz_1e21_V_per_m2": 13.0, "asymmetry": 0.0, "Vzz_axis": "along c", "isotope": "155Gd", "quadrupole_coupling_size_MHz": 399, "highest_NQR_line_MHz": 199}, "Rh1": {"Vzz_1e21_V_per_m2": 0.79, "asymmetry": 0.0}, "Rh2": {"Vzz_1e21_V_per_m2": -1.85, "asymmetry": 0.54}}}, "structure": {"cell": {"a": 5.196, "c": 4.293}, "sites": [["Gd", "1a", 0, 0, 0], ["Rh", "2c", "1/3", "2/3", 0], ["Rh", "3g", 0.5, 0, 0.5]], "relaxed_in": "r²SCAN", "starting_structure": "a measured one from the Crystallography Open Database"}, "ground_state": {"method": "r²SCAN", "program": "dft", "energy_above_hull_meV_per_atom": 70, "magnetic_order": "ferromagnetic", "kind_of_order_is_decided_in_this_method": false}, "notes_on_the_results": {"notes": ["At Rh1 and Rh2, a coarser mesh of k-points may change the gradient by up to a quarter, or by 0.04 × 10²¹ V/m² where it is small.", "The remaining notes are on the crystal's structure and ground state.", "The magnetic order is undecided, since the lowest states are too close to rank with confidence."]}, "run_times": {"this_property": ["r²SCAN single point with electric field gradients (6 atoms, 4,864 k-points, spin-polarised): 58 s on 16 vCPUs (AMD EPYC).", "r²SCAN single point with electric field gradients (6 atoms, 2,160 k-points, spin-polarised): 2.1 min on 4 vCPUs (AMD EPYC).", "Together these used 24 vCPU-minutes."]}}